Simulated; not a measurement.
{"formula": "NiN2S2", "space_group": "C2/m", "property": "refractive index and optical absorption", "method": {"name": "r²SCAN+rVV10 by independent particles, moved to HSE06's gap, without excitons, local fields, phonons or spin–orbit coupling", "program": "dft", "known_error": "In our tests on 54 crystals with direct gaps over 1.2 eV, it missed the refractive index measured below the gap by 3% on average, while Abbe numbers were about a quarter too high, and absorption near the edge was often only half the measured."}, "notes": ["Local fields would lower the index and the absorption most for light polarised perpendicular to its layers. In our tests on four layered semiconductors, that index less the one within the layers was 0.2 to 0.6 too high, so a large birefringence may be half the real one, and a small one many times too small or of the wrong sign.", "The onsets share the error of HSE06's gap. In our tests on eight compounds of Cr, Fe, Co or Ni without moments, HSE06's gap was always wider than the measured one, by 0.5 to 2.3 eV, about as much as it lay above plain r²SCAN's.", "Coordinates of k are in the reciprocal axes of the conventional cell."], "caution": "The crystal's structure or ground state is in some doubt; see the notes after the results.", "structure": {"cell": {"a": 5.747, "b": 3.312, "c": 9.557, "beta": 82.75}, "sites": [["Ni", "2a", 0, 0, 0], ["N", "4i", 0.5494, 0, 0.4472], ["S", "4i", 0.3071, 0, 0.1243]], "relaxed_in": "r²SCAN+rVV10", "starting_structure": "a calculated one from the Alexandria database"}, "values": {"refractive_index_at_long_wavelengths": 3.14, "electronic_permittivity": 10.2, "refractive_index_at_589_nm": 3.32, "refractive_index_at_589_nm_by_polarisation": {"along a": 3.53, "along b": 3.53, "perpendicular to the ab plane": 2.89}, "birefringence_at_long_wavelengths": 1.134, "birefringence_at_589_nm": 0.644, "abbe_number": null, "onset_of_direct_absorption_at_1_per_μm_eV": 1.56, "onset_above_band_gap_eV": 0.46, "onset_of_direct_absorption_at_10_per_μm_eV": 1.58, "direct_absorption_at_589_nm_per_μm": 52, "efficiency_of_an_ideal_solar_cell_0.5_μm_thick_by_direct_absorption_percent": 19.7}, "ground_state": {"method": "r²SCAN+rVV10", "program": "dft", "energy_above_hull_meV_per_atom": 96, "magnetic_order": "none"}, "notes_on_the_results": {"notes": ["Every transition is moved up by 0.48 eV, which makes the least direct gap 1.56 eV, as in HSE06. The band gap in HSE06 is 1.10 eV, and without phonons nothing is absorbed between the two.", "The transition across r²SCAN+rVV10's least direct gap, at a point near k = (0.42, 0, −0.2), is allowed: its Kane energy 2|p|²/m is 1.21 eV, as a mean over polarisations.", "Some polarisation reaches 1 per μm at 1.56 eV, and at 1.90 eV all of them do, a spread of 0.34 eV. The first polarisation lies along a and the last perpendicular to the ab plane, 90° apart.", "Up to 9 eV, the mean ε₂, smoothed by 0.1 eV, has 5 peaks, of which the lowest in energy and the most prominent are 20 at 2.0 eV, 6.5 at 3.8 eV, 4.2 at 4.8 eV and 3.6 at 6.7 eV.", "Light of 589 nm lies above the direct gap, so the index there is the real part of a complex one, which we haven't tested and which can change fast with the wavelength. The mean index doesn't rise from 656 nm to 486, where it is 4.46 and 2.51, so it has no Abbe number.", "The mean indices, the absorption, its onsets and the efficiency are from n and k averaged over the three principal polarisations, whose permittivities are the eigenvalues of the complex tensor. The electronic permittivity is the mean of those eigenvalues in the static limit, and so needn't be the mean index squared. At 589 nm the three polarisations have indices of 2.89, 3.53 and 3.53, and coefficients 4πk/λ of 3.3, 75 and 77 per μm. The onsets that are given for single polarisations are for linear ones, which needn't be these. Where the polarisations differ much, a real film or powder can be far from their mean, depending on its grains' size and orientation. Strong transitions at lower photon energies push at least one polarisation's ε₁ near or below zero there. Local fields and those transitions' lifetimes would move and weaken that resonance, so the values at this wavelength are only rough.", "Sunlight (AM1.5G) offers 44.2 mA/cm² above the band gap of 1.10 eV, of which a film 500 nm thick on a mirror, with no reflection at its front, absorbs 26.8 by direct transitions. With only the radiative loss of a perfect absorber with that gap, a film's efficiency would be 19.7%. With so indirect a gap a real film also absorbs with a phonon's help, as silicon does, and could be far more efficient.", "The remaining notes are on the crystal's structure and ground state.", "The crystal's relaxation moved far from the starting structure.", "At its size, the gap in r²SCAN+rVV10 is typically 20 to 40% too narrow, by our tests, and can be under half the real one."]}, "run_times": {"this_property": ["HSE06 single point with band energies (5 atoms, 192 k-points, bands at 9 k-points): 10 s on 16 vCPUs (AMD EPYC).", "HSE06 single point (5 atoms, 192 k-points): 11 s on 16 vCPUs (AMD EPYC).", "r²SCAN+rVV10 single point with independent-particle optics (5 atoms, 363 k-points, 44 bands, k·p interpolation between the k-points): 38 s on 4 vCPUs (AMD EPYC).", "r²SCAN+rVV10 single point with independent-particle optics (5 atoms, 363 k-points, 1 k-point for the optics, 13 empty bands): 18 s on 4 vCPUs (AMD EPYC).", "Together these used 9.3 vCPU-minutes."]}}